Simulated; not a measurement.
{"formula": "Sc2Ni15Ir2", "space_group": "R-3m", "property": "plasma frequency and Fermi velocity", "method": {"name": "r²SCAN", "program": "The DFT code and BoltzTraP2 26.3.1", "known_error": "In our tests on 28 metals, its plasma frequencies missed the measured ones by 13% in the median and were mostly too high, most of all in the magnets Fe and FeSn, at 1.7 and 2.6 times the measured."}, "notes": ["BoltzTraP2 interpolated the bands from 2128 irreducible k-points. The sums over the Fermi surface are at 300 K, without spin–orbit coupling. The plasma frequency is Drude's, unscreened. All electrons are taken to have one mean free path λ, which isn't calculated. Correlations that make electrons heavier are left out.", "These are the figures of the magnetic order that is given, and can change much with that order.", "The remaining notes are on the crystal's structure and ground state.", "r²SCAN can give a metal moments that are too large, or that the real one lacks, and can choose the wrong order."], "values": {"plasma_frequency_eV": 3.2, "rms_fermi_velocity_1e5_m_per_s": 2.22, "resistivity_times_mean_free_path_1e-16_ohm_m2": 13.8, "lowest_plasma_frequency_eV": 2.99, "highest_plasma_frequency_eV": 3.59, "resistivity_times_mean_free_path_along_best_axis_1e-16_ohm_m2": 11.0, "resistivity_times_mean_free_path_along_worst_axis_1e-16_ohm_m2": 15.7, "spin_polarisation_of_current_percent": 48}, "structure": {"cell": {"a": 8.181, "c": 11.995}, "sites": [["Sc", "6c", 0, 0, 0.3409], ["Ni", "9d", 0.5, 0, 0.5], ["Ni", "18f", 0.3024, 0, 0], ["Ni", "18h", 0.1635, 0.8365, 0.4884], ["Ir", "6c", 0, 0, 0.1046]], "relaxed_in": "r²SCAN", "starting_structure": "a calculated one from the Alexandria database"}, "ground_state": {"method": "r²SCAN", "program": "dft", "energy_above_hull_meV_per_atom": 80, "magnetic_order": "ferromagnetic"}, "notes_on_the_results": {"notes": ["The plasma frequency is 2.99 eV in the ab plane and 3.59 along c, with a root mean square of 3.20.", "The resistivity times λ is 15.7 × 10⁻¹⁶ Ω m² in the ab plane and 11.0 along c, with a harmonic mean of 13.8.", "The mean plasma frequency is 2.75 eV for the majority spin and 1.63 eV for the minority spin, which add in squares. In these sums the two spins have 0.20 and 0.77 states per eV and atom, with root-mean-square velocities of 4.18 and 1.27 × 10⁵ m/s. With one relaxation time, the current's spin polarisation is 48%, in favour of the majority spin."]}, "run_times": {"this_property": ["r²SCAN single point with band energies, 24 runs (19 atoms, 500 k-points, spin-polarised): from 71 s (bands at 50 k-points) to 3.5 min (bands at 160 k-points) on 16 vCPUs (Intel Xeon), summing to 52 min.", "BoltzTraP2, band interpolation and Boltzmann transport, 5 runs (19 atoms): from 6 s (28 bands, 50 irreducible k-points) to 33 s (29 bands, 2,128 irreducible k-points) on 4 vCPUs (AMD EPYC), summing to 61 s.", "Together these used 14 vCPU-hours."]}}